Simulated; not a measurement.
{"formula": "LaVO4", "space_group": "I4_1/amd", "property": "barrier to an ion's migration", "of": {"ion": "La", "charge": 3, "mechanism": "interstitial", "path": "the easiest"}, "method": {"name": "HSE06 in a supercell, on paths from nudged elastic bands in the learned potential PET-MAD", "program": "The DFT code, with UPET 0.3.1 and ASE 3.30 for the paths", "known_error": "In our tests on 21 barriers of charged defects in insulators, nearly all of them vacancies, HSE06 missed the measured one by 0.16 eV on average and was too low in 17, where r²SCAN missed by 0.13 eV; none of those had a charge of over 2, for which supercells err more."}, "notes": ["The barrier is the least energy, above the lowest form of one isolated interstitial, at which the hops that were found join into an endless path. The energy to make the interstitial, its binding to other defects, and zero-point motion are left out.", "The potential's own values and the hops' lengths come from structures that the learned potential PET-MAD relaxed and DFT didn't. The potential was trained on r²SCAN, and has no notion of charge.", "HSE06 samples the supercell's whole zone with one special k-point.", "Within one search, any second potential only recalculates the energies, with no atom moved, and its figures aren't given here.", "Fixed settings of the search for hops, unless a run says otherwise: BFGS relaxes the defect's forms to 0.015 eV/Å or for 150 steps, whichever comes first. A band starts with 5 to 9 images between its ends, and has springs of 1 eV/Å² and the improved tangent. FIRE moves it to 0.3 eV/Å or for 25 steps, and then, with its top image climbing and looser limits for the others, to 0.04 eV/Å or for 80 steps. A band that passes a resting place is split there. A top image that hasn't settled is then moved on its own, by BFGS. A hop is given up if its ends relax to other places, if over 0.12 eV/Å is left on its top image, or if an atom jumps over 2.2 Å between images. In a larger cell BFGS relaxes each form and saddle to 0.01 eV/Å or for 110 steps, with a saddle kept from moving along its band. Any band still running 120 minutes into the search is stopped, and so is any relaxation at 180 minutes.", "Fixed settings of DFT's correction of a hop: it takes up to 10 quasi-Newton steps, which start from the potential's force constants and move no atom over 0.2 Å. They end once the next is predicted to change the energy by under 0.02 eV, or 0.06 after the last that is allowed, and that change is added. A saddle whose first forces reach 0.15 eV/Å (rms) is also tested by a step off it, if any step is left. HSE06 takes its own such steps after the semilocal functional's, from that one's geometry and force constants wherever it has settled the cell.", "The remaining notes are on the crystal's structure and ground state.", "In our tests on thirteen oxides of pentavalent V, the gap in r²SCAN was from 13% narrower than the measured one to 30% wider, and more often wider."], "caution": "Some of these results are doubtful; see the notes after them.", "values": {"barrier_eV": 0.07, "path_crosses_the_crystal": "along c", "hops_calculated_in_DFT": [{"between": "form A and form A", "length_Å": 1.66, "saddle_above_the_lowest_form_eV": 0.07}], "energy_above_the_lowest_form_eV": {"form A": 0.0, "form B": 0.55}, "neighbours_of_the_moving_ion": {"at_the_limiting_saddle": "6 O at 2.28 to 2.49 Å and 2 V at 3.06 Å", "nearest_other_atom_there": "La at 3.27 Å", "nearest_O_there_had_they_not_moved": "1.95 to 2.72 Å"}, "by_the_learned_potential_alone": {"barrier_without_size_correction_eV": null, "energies_along_the_limiting_hop_without_size_correction_eV": [0.0, 0.06, 0.17, 0.21, 0.14, 0.05, 0.01], "limiting_hop_bows_by_Å": 0.0}}, "structure": {"origin_choice": 2, "cell": {"a": 7.468, "c": 6.542}, "sites": [["La", "4a", 0, 0.75, 0.125], ["V", "4b", 0, 0.25, 0.375], ["O", "16h", 0, 0.0731, 0.2087]], "relaxed_in": "r²SCAN", "starting_structure": "a calculated one from the Materials Project"}, "ground_state": {"method": "r²SCAN", "program": "dft", "energy_above_hull_meV_per_atom": 0, "magnetic_order": "none"}, "notes_on_the_results": {"notes": ["The supercell has 48 atoms and repeats every 9.9 Å, with the crystal's lattice held. The interstitial is made by adding La³⁺, against a uniform background charge, so no polaron goes with it. A real interstitial may take a lower charge than that. The lattice is r²SCAN's, and HSE06's own could give another barrier. The potential has no notion of charge, so its own energies may be those of another charge.", "As the potential relaxes it in this supercell, without DFT, the interstitial can rest in several forms. Form A is at (0.27, 0.02, 0.12), with 5 O at 2.30 to 2.69 Å, 1 more O at 2.74 Å and 3 V at 2.82 to 3.28 Å. Form B, which is 0.63 eV higher, is a pair of La atoms 4.09 Å apart, in place of one on a site of La.", "The barrier isn't corrected for the strain between the defect and its periodic copies, which is often worth 0.1 eV. The potential's correction, from a cell of 288 atoms (16.8 Å), wasn't applied, since its energies, on structures that it relaxed and DFT didn't, shift there against each other by up to 0.58 eV, which is more than strain would explain, so the cell's size may matter more than usual.", "For comparison, r²SCAN by the DFT code puts the limiting saddle 0.11 eV above the same form of the interstitial, in the same supercell, where HSE06 has 0.07.", "On the interstitial as r²SCAN had relaxed it, HSE06 found forces of 0.40 eV/Å (rms), and took 1 step, which moved atoms by up to 0.11 Å. On the saddle as r²SCAN had relaxed it, HSE06 found forces of 0.39 eV/Å (rms), and took 2 steps, which moved atoms by up to 0.05 Å.", "HSE06's barrier was sought only for the easiest path. In the semilocal functional, the easiest path takes 0.11 eV, and joining hops into one network in all three directions takes 0.45 eV, by a calculation that rests partly on structures which only the potential relaxed.", "The potential's own barrier has no value, since the interstitial's forms shift against each other by 0.58 eV between supercells of 48 and 288 atoms. Taken as they stand, its energies give 0.21 eV in this supercell.", "The search follows a limited number of forms and hops, and can miss a lower path. Of 3 candidate hops, 2 were followed to a saddle."]}, "run_times": {"this_property": ["HSE06 single point, 9 runs: from 14 s (12 atoms, 3×3×3 k-mesh) to 95 s (49 atoms, 1 k-point, charged cell) on 16 vCPUs (AMD EPYC), summing to 11 min.", "r²SCAN single point, 19 runs: from 3 s (12 atoms, 3×3×3 k-mesh) to 16 s (49 atoms, 1 k-point, charged cell) on 4 vCPUs (AMD EPYC), summing to 4.5 min.", "The learned potential PET-MAD, relaxations and nudged elastic bands for an interstitial's hops (49 atoms, at least 2 paths, minima and saddles relaxed again with 289 atoms): 3.9 min on 16 vCPUs (AMD EPYC).", "The learned potential PET-MAD, finite-difference Hessian to precondition DFT's steps, 3 runs (49 atoms): 30 to 33 s each on 4 vCPUs (Intel Xeon), summing to 94 s.", "Together these used 4.3 vCPU-hours."]}}